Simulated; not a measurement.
{"formula": "Ba5Cr5O14", "space_group": "C2/m", "property": "thermal expansion", "method": {"name": "harmonic phonons by finite displacements in r²SCAN+U", "program": "Our DFT code for the forces and phonopy 4.13 for the interpolation, with our own scripts for the force constants and sums", "known_error": "In our tests of r²SCAN, 11 of 136 crystals with a measured structure had an imaginary mode, and in 7 crystals whose lowest mode was at 20i to 73i cm⁻¹, VASP's lay within 9 cm⁻¹ of it."}, "notes": ["The k-mesh stands for a supercell 39 Å across, and not the 48 or more that we aim at in a metal, to keep within our limits on one calculation's memory and time. The softest waves were calculated again with more k-points.", "The remaining notes are on the crystal's structure and ground state.", "In our tests on oxides, the gap in r²SCAN with a U missed measured ones by 0.5 eV on average, and was about as often too wide as too narrow.", "r²SCAN+U can choose the wrong magnetic order, or give one to a crystal that really has none.", "With a U, an order of the d orbitals can distort a crystal far more than it really does."], "caution": "Some of these results are doubtful; see the notes after them.", "structure": {"cell": {"a": 9.958, "b": 5.726, "c": 11.945, "beta": 90.3}, "sites": [["Ba", "2a", 0, 0, 0], ["Ba", "4i", 0.332, 0, 0.5781], ["Ba", "4i", 0.3346, 0, 0.2304], ["Cr", "2c", 0, 0, 0.5], ["Cr", "4i", 0.0038, 0, 0.2899], ["Cr", "4i", 0.332, 0, 0.8665], ["O", "4i", 0.1529, 0, 0.3972], ["O", "4i", 0.1658, 0, 0.8064], ["O", "4i", 0.3324, 0, 0.008], ["O", "8j", 0.0723, 0.2241, 0.6004], ["O", "8j", 0.0842, 0.2498, 0.1918]], "relaxed_in": "r²SCAN+U (U = 1 eV on Cr)", "starting_structure": "a calculated one from the Materials Project"}, "values": {"mean_linear_expansion_at_300_K_1e-6_per_K": null}, "ground_state": {"method": "r²SCAN+U", "program": "our DFT code", "energy_above_hull_meV_per_atom": 0, "magnetic_order": "ferrimagnetic"}, "notes_on_the_results": {"notes": ["No expansion was calculated, since the quasi-harmonic approximation needs every phonon to be real.", "With so small a gap the electrons are smeared by 0.15 eV, as a metal's are, which can put some of them across it.", "There are imaginary modes at 2 of the 6 wavevectors that were calculated. The lowest calculated mode is 29i cm⁻¹ at Γ. It has 63% of its kinetic energy on Ba and 36% on O, and moves the atoms mostly along a. O moves furthest. So the crystal would distort at 0 K, unless zero-point motion prevents it. Heat can make such a structure stable, which harmonic phonons can't show.", "Its d or f orbitals are ordered, and how its modes split depends on which of their states the search found.", "The remaining notes are on the crystal's structure and ground state.", "The crystal's structure is within 0.1 Å of space group P-3m1.", "The crystal's relaxation began in space group P-3m1 with 24 atoms in the primitive cell, and didn't keep that symmetry."]}, "run_times": {"this_property": ["Our DFT code, r²SCAN+U single point, 266 runs (spin-polarised): from 44 s (24 atoms, 128 k-points) to 14 min (48 atoms, 192 k-points) on 16 vCPUs, summing to 18 h.", "phonopy, phonon spectrum and thermal properties from given force constants (24 atoms): 2 s on 4 vCPUs (AMD EPYC).", "phonopy, phonon density of states from given force constants (24 atoms): 2 s on 4 vCPUs (AMD EPYC).", "Together these used 290 vCPU-hours."]}}